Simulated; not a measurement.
{"formula": "PbZr(BO3)2", "space_group": "R-3c", "property": "spin–orbit splittings at the band edges", "method": {"name": "r²SCAN with spin–orbit coupling", "program": "dft", "known_error": "In our tests on 11 semiconductors with no atom heavier than tellurium, r²SCAN's split-off energies were typically 5% under the measured ones (in Carrier and Wei, arXiv:cond-mat/0403409), while its gaps are usually too narrow, and its spin splittings have had only one test against measurement (Sakano et al., arXiv:1205.3005)."}, "notes": ["The bands, and so the gap, were made self-consistent with spin–orbit coupling, with no atom moved.", "The crystal has an inversion, which with time reversal keeps every level twofold, so no band's spins are split.", "Coordinates of k are in the reciprocal axes of the conventional cell.", "The remaining notes are on the crystal's structure and ground state.", "The gap in r²SCAN is typically 20 to 30% too narrow, by our tests.", "With spin–orbit coupling a gap in r²SCAN is usually too narrow, so it needn't be nearer the real one than the gap without."], "values": {"r²SCAN_gap_without_the_coupling_eV": 4.55, "r²SCAN_gap_with_the_coupling_eV": 3.93, "valence_top_at": "near k = (0.14, 0.13, 0.01)", "conduction_bottom_at": "zone-boundary point k = (0, 0.5, 1)", "valence_spin_splitting_meV": 0, "valence_spin_splitting_coefficient_α_eV_Å": 0, "conduction_spin_splitting_meV": 0, "conduction_spin_splitting_coefficient_α_eV_Å": 0}, "structure": {"cell": {"a": 5.066, "c": 33.637}, "sites": [["Pb", "6a", 0, 0, 0.25], ["Zr", "6b", 0, 0, 0], ["B", "12c", 0, 0, 0.1303], ["O", "36f", 0.0375, 0.4296, 0.2965]], "relaxed_in": "r²SCAN", "starting_structure": "a calculated one from the Open Quantum Materials Database"}, "ground_state": {"method": "r²SCAN", "program": "dft", "energy_above_hull_meV_per_atom": 10, "magnetic_order": "none"}, "notes_on_the_results": {"notes": ["Without the coupling, the conduction edge at the zone-boundary point k = (0, 0.5, 1) has three levels within 394 meV. With it, the second pair of levels there lies 478 meV higher than the first, and the third 788 meV higher. The closest fit to one threefold level has a split-off energy of 569 meV. That doesn't count as a value, since levels so far apart may be unrelated, and fit by chance.", "Without the coupling, the valence edge isn't a threefold level that lies clear of the other bands, so it gets no split-off energy."]}, "run_times": {"this_property": ["r²SCAN+SOC single point with band energies (20 atoms, 49 k-points, with a search for the band edges over many further k-points): 11 s on 16 vCPUs (Intel Xeon)."]}}